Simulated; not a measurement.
{"material": "amorphous Al₅₁Hf₂₆Si₂₃ oxynitride with 30% N", "family": "amorphous high-κ oxides", "design": {"base": "Al", "second": "Si", "second_percent": 23, "third": "Hf", "third_percent": 26, "fourth": null, "fourth_percent": 0, "nitrogen": 30}, "nominal_atomic_percent": {"Al": 20.26, "Hf": 10.33, "N": 18.08, "O": 42.19, "Si": 9.14}, "method": "The learned potential PET-MAD-S 1.6 cooled 6 melts of about 98 atoms (starting temperature 4000 to 4500 K) at 89 to 99 K/ps, with its pressure corrected to DFT's, to 45% of their starting temperature, and then to 300 K in a few ps. r²SCAN+rVV10 then relaxed each glass's atoms and volume at 0 K. Springs kept the hot anions from pairing. So fast a quench leaves more disorder than a real glass has, and the composition may really crystallise or unmix. VASP then calculated the cells in r²SCAN+rVV10 at one k-point, without spin. A cell counts as relaxed if no force is over 0.15 eV/Å. A learned potential proposes how the ions follow a strain or a field, and directions in which it slides are pinned. That can leave one cell's modulus a fifth too high. The moduli are Voigt's averages, an upper bound. Neighbours are counted within 1.32 times the cation's usual distance to its three nearest anions, and their means are over the cations. The mean bond length averages each kind of bond's median. The formation energy is from the elements' crystals and molecules, whose runs had their own cutoff and k-meshes, with no correction. The electrons' responses are plain r²SCAN's. The spectrum is of independent electrons on a finer mesh, with the empty bands raised by HSE06's shift. Tauc's line is fitted where α is 30,000 to 200,000 per cm, and no gap is given where it ends well below the cells' lowest transitions. The index is at 633 nm, from ε∞ in a finite field, with that spectrum's dispersion.", "check_against_measurements": {"summary": "Against measurements on dense films and bulk glasses of oxides and oxynitrides, this method's mean error, and its root-mean-square error in a change, were: density 1% low and 5% (45 cases); Young's modulus 18% low and 21% (29 cases); index 1% high and 3% (34 cases); dielectric constant κ 3% low and 37% (76 cases); Tauc gap 13% low and 23% (31 cases, and 1 with no value). Over amorphous materials of all sorts, they were 1% high and 2% for 50 bond lengths, and 1% high and 13% for 53 coordination numbers. No formation energy or thermal conductivity was compared.", "properties": {"density": {"bar": "met", "least_change_taken_as_resolved": "12%"}, "Young's modulus": {"bar": "missed, with an error in a change of 21% (23% among films), against a bar of 11% and 64% for predicting no change", "least_change_taken_as_resolved": "26%"}, "refractive index": {"bar": "missed, with an error in a change of 4.1% among films, against a bar of 3.5% and 19% for predicting no change", "least_change_taken_as_resolved": "7%"}, "dielectric constant κ": {"bar": "missed, with an error in a change of 37% (45% among films), against a bar of 15% and 90% for predicting no change", "least_change_taken_as_resolved": "57%"}, "Tauc gap": {"bar": "missed, with an error in a change of 23%, against a bar of 9% and 39% for predicting no change", "least_change_taken_as_resolved": "26%"}, "mean bond length": {"bar": "missed, with an error in a change of 2.7% among films, against a bar of 2% and 22% for predicting no change", "least_change_taken_as_resolved": "4%"}, "mean coordination number": {"bar": "missed, with an error in a change of 13% (15% among films), against a bar of 10% and 69% for predicting no change", "least_change_taken_as_resolved": "17%"}}}, "density_g_per_cm3": {"mean": 5.085, "standard_error": 0.043, "cells": 6}, "youngs_modulus_gpa": {"mean": 160.528, "standard_error": 2.785, "cells": 6}, "refractive_index": {"mean": 1.925, "standard_error": 0.008, "cells": 4}, "static_dielectric_constant": {"mean": 10.907, "standard_error": 0.264, "cells": 4}, "tauc_gap_ev": {"mean": 4.406, "standard_error": 0.077, "cells": 4}, "mean_coordination": {"mean": 4.705, "standard_error": 0.036, "cells": 6}, "mean_bond_length_angstrom": {"mean": 1.907, "standard_error": 0.005, "cells": 6}, "formation_energy_ev_per_atom": {"mean": -2.654, "standard_error": 0.005, "cells": 6}, "reuss_lower_bound_on_youngs_modulus_gpa": 152.691, "neighbours": {"Al": {"N": {"number": 1.336, "median_distance_angstrom": 1.878}, "O": {"number": 2.95, "median_distance_angstrom": 1.805}}, "Hf": {"N": {"number": 2.082, "median_distance_angstrom": 2.151}, "O": {"number": 4.049, "median_distance_angstrom": 2.14}}, "N": {"Al": {"number": 1.486, "median_distance_angstrom": 1.878}, "Hf": {"number": 1.187, "median_distance_angstrom": 2.151}, "Si": {"number": 0.925, "median_distance_angstrom": 1.721}}, "O": {"Al": {"number": 1.415, "median_distance_angstrom": 1.805}, "Hf": {"number": 0.996, "median_distance_angstrom": 2.14}, "Si": {"number": 0.476, "median_distance_angstrom": 1.651}}, "Si": {"N": {"number": 1.833, "median_distance_angstrom": 1.721}, "O": {"number": 2.185, "median_distance_angstrom": 1.651}}}, "spectrum": {"note": "Near and below the gap it includes the defect states that so fast a quench leaves.", "photon_energy_ev": [3.4, 3.9, 4.4, 4.9, 5.4, 5.9, 6.4, 6.9, 7.4], "epsilon_2": [0.0, 0.0, 0.029, 0.192, 0.574, 1.13, 1.7, 2.229, 2.688]}, "notes_on_the_results": {"remarks": ["HSE06's highest filled and lowest empty levels at Γ, which may be a defect's, lie 4.47, 4.40, 4.00, 4.47 eV apart in the cells. It puts the six levels on each side of the gap 0.94 eV further apart, on average, than r²SCAN does.", "Tauc's line is fitted to the cells' mean r²SCAN spectrum of independent electrons, raised by that much, where α is 30,000 to 200,000 cm⁻¹. α first reaches 10,000 cm⁻¹ at 4.70 eV and 100,000 cm⁻¹ at 5.70 eV.", "The cells' own indices are 1.934, 1.943, 1.914, 1.910, and those cells' mean density is 5.069 g/cm³."]}, "run_times": ["melt and quench on the learned potential PET-MAD-S 1.6 (with VASP's single points, to correct its pressure), 6 runs (96 to 101 atoms): 5,581 to 11,762 s each on 4 vCPUs (AMD EPYC).", "r²SCAN+rVV10 relaxation in VASP, 6 runs (96 to 101 atoms): 353 to 1,009 s each on 16 vCPUs (AMD EPYC).", "r²SCAN response to a field in VASP, 4 runs (98 to 101 atoms): 627 to 1,714 s each on 16 vCPUs (AMD EPYC, Intel Xeon).", "r²SCAN+rVV10 force constants in VASP, 4 runs (98 to 101 atoms): 381 to 1,516 s each on 16 vCPUs (AMD EPYC, Intel Xeon).", "r²SCAN+rVV10 elastic constants in VASP, 6 runs (96 to 101 atoms): 747 to 1,277 s each on 16 vCPUs (AMD EPYC).", "HSE06 levels in VASP, 4 runs (98 to 101 atoms): 144 to 280 s each on 16 vCPUs (AMD EPYC).", "r²SCAN optical spectrum in VASP, 4 runs (98 to 101 atoms): 583 to 911 s each on 16 vCPUs (AMD EPYC)."]}